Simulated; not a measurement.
{"formula": "Sc10Ga3Sb3", "space_group": "P-62m", "property": "orbital make-up of the electronic states", "method": {"name": "r²SCAN, with Löwdin's projections of the states", "program": "our DFT code", "known_error": "In our tests on 61 crystals, our DFT code and VASP agreed within 0.05 eV on a centre and 1 point on a share nine times in ten, but another choice of orbitals often changes a share by 10 to 60% of itself, and typically moves a centre by 0.1 eV, or by 0.3 for an early metal's d and 0.7 for a metal's p."}, "notes": ["Our DFT code projects the states on free atoms' orbitals, made orthogonal by Löwdin's method, and our own script averages over energy, so counts and shares are approximate.", "A shell's centre is the mean energy of the middle 80% of its filled states, over all its element's atoms, and its marks are the means around their 10% and 90% points. Its count includes its share of the bonds, so a formally empty shell has one too.", "Energies are from the Fermi level, and states are counted down to −17 eV. A shell may have gaps between its marks, so its centre is a mean and needn't be a level. Weight in a distant band can pull a mark far out, and the centre too.", "Densities of states are of both spins, and are converged to about 5%, except beside narrow peaks and in dips. Those at the Fermi level are averaged over about 0.1 eV, so beside a steep edge they take in its tail.", "The rest of the states lies in shells that aren't named, such as most elements' outer s, or in no orbital, as between the atoms. Most metals' empty p shells aren't projected on, so their neighbours' counts and shares take in part of that weight.", "The d shell of Sc is wide enough to take in part of the neighbours' states, so its weight in the filled states and at the Fermi level can be too high.", "These states are calculated without spin–orbit coupling, which would split Sb 5p."], "caution": "The crystal's structure or ground state is in some doubt; see the notes after the results.", "values": {"filled_shells": {"Sc 3d": {"electrons_per_atom": 1.8, "centre_eV": -1.49, "lower_mark_eV": -4.9, "upper_mark_eV": -0.2}, "Ga 4s": {"electrons_per_atom": 1.3, "centre_eV": -6.18, "lower_mark_eV": -7.0, "upper_mark_eV": -3.4}, "Ga 4p": {"electrons_per_atom": 2.9, "centre_eV": -1.67, "lower_mark_eV": -4.3, "upper_mark_eV": -0.6}, "Sb 5s": {"electrons_per_atom": 1.5, "centre_eV": -10.25, "lower_mark_eV": -10.7, "upper_mark_eV": -7.8}, "Sb 5p": {"electrons_per_atom": 3.9, "centre_eV": -3.43, "lower_mark_eV": -5.0, "upper_mark_eV": -1.8}}, "states_at_the_fermi_level_per_eV_per_atom": 0.56, "mean_states_per_eV_per_atom_in_ranges_from_the_fermi_level": {"−1.5 to 0 eV": 0.79, "−0.3 to 0 eV": 0.71, "0 to 0.3 eV": 0.57, "0 to 1.5 eV": 0.91}, "shares_at_the_fermi_level_percent": {"Sc 3d": 85, "Ga 4p": 6, "Sb 5p": 2, "the rest": 7}, "states_at_the_fermi_level_per_eV_per_atom_of_its_element": {"Sc 3d": 0.76, "Ga 4s": 0.004, "Ga 4p": 0.17, "Sb 5s": 0.007, "Sb 5p": 0.054}}, "structure": {"cell": {"a": 8.205, "c": 6.008}, "sites": [["Sc", "3f", 0.2393, 0, 0], ["Sc", "3g", 0.7636, 0, 0.5], ["Sc", "4h", "1/3", "2/3", 0.238], ["Ga", "3f", 0.6086, 0, 0], ["Sb", "3g", 0.3977, 0, 0.5]], "relaxed_in": "r²SCAN", "starting_structure": "a calculated one, made by putting other elements into a structure from the Materials Project or the Crystallography Open Database and relaxing it with the learned potential PET-OMat"}, "ground_state": {"method": "r²SCAN", "program": "our DFT code", "energy_above_hull_meV_per_atom": 0, "magnetic_order": "ferromagnetic", "kind_of_order_is_decided_in_this_method": false}, "notes_on_the_results": {"notes": ["Within 1.5 eV of the Fermi level the density of states, per eV and atom and averaged over about 0.1 eV, is highest (1.31) at +1.00 eV. Within 1.5 eV of the Fermi level it is lowest (0.45) at −0.55 eV.", "The remaining notes are on the crystal's structure and ground state.", "The magnetic order is undecided, since the lowest states are too close to rank with confidence. DFT often gives a metal weak moments that the real one lacks, so this one's may not be real."]}, "run_times": {"this_property": ["Our DFT code, r²SCAN single point with density of states, 2 runs (16 atoms, 1,100-point k-mesh for the density of states, spin-polarised): 2.6 min (150 k-points) and 3.2 min (576 k-points) on 16 vCPUs (AMD EPYC)."]}}